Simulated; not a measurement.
{"formula": "RbNa2Cd2F7", "space_group": "I4/mmm", "property": "relaxed structure and formation energy", "method": {"name": "r²SCAN", "program": "dft", "known_error": "On oxides and halides in our tests, it missed measured formation enthalpies by 0.07 eV per atom and volumes by 1% on average. Its competing phases and elements may have used any of our builds. Put on one zero, their energies agreed within 0.13 meV per atom in nine of ten, but about one magnetic run in fifty ended in another state."}, "notes": ["A learned potential took the relaxation's first steps, and DFT finished it. No distortion of lower symmetry was looked for, except any that an order of spins or orbitals brings, so the crystal may be unstable against one.", "The hull is built from a list of measured and predicted phases of these elements, in the same method. Most of those were relaxed by a learned potential and then loosely by DFT, which in a few left the potential's cell as it was.", "A label such as F1 counts that element's sites, in the structure's order.", "The formation energy is relative to bcc Rb, bcc Na, hcp Cd and F₂ molecules.", "Our list of phases has no other structure of this formula, so none was compared.", "The gap of a halide in r²SCAN is typically 25 to 35% too narrow, by our tests."], "structure": {"cell": {"a": 4.469, "c": 18.592}, "sites": [["Rb", "2a", 0, 0, 0], ["Na", "4d", 0, 0.5, 0.25], ["Cd", "4e", 0, 0, 0.383], ["F", "2b", 0, 0, 0.5], ["F", "4e", 0, 0, 0.2638], ["F", "8g", 0, 0.5, 0.1202]], "relaxed_in": "r²SCAN", "before_relaxation": {"source": "a calculated one from the Alexandria database", "space_group": "I4/mmm", "cell": {"a": 4.548, "c": 19.061}, "sites": [["Rb", "2a", 0, 0, 0], ["Na", "4d", 0, 0.5, 0.25], ["Cd", "4e", 0, 0, 0.3838], ["F", "2b", 0, 0, 0.5], ["F", "4e", 0, 0, 0.2655], ["F", "8g", 0, 0.5, 0.1198]]}}, "values": {"formation_energy_eV_per_atom": -2.712, "energy_above_hull_meV_per_atom": 26, "cohesive_energy_eV_per_atom": 3.64, "band_gap_eV": 4.1, "gap_is_direct": false, "least_direct_gap_eV": 5.53, "density_g_per_cm3": 4.38, "volume_Å3_per_atom": 15.47, "magnetic_order": "none", "dimensions_of_bonding": 3, "is_polar": false, "nearest_neighbours_Å": {"Cd–F": 2.17, "Na–F": 2.25, "Rb–F": 3.16}, "neighbours": {"Rb": "12 F at 3.16 Å [RbF₁₂ cuboctahedron]", "Na": "6 F (4 at 2.25 and 2 at 2.41 Å) [NaF₆ octahedron, angles 83 to 97°]", "Cd": "6 F (1 at 2.17, 1 at 2.22 and 4 at 2.24 Å) [CdF₆ octahedron]", "F1": "2 Cd at 2.17 Å (180° apart) and 4 Rb at 3.16 Å", "F2": "1 Cd at 2.22 Å and 4 Na at 2.25 Å", "F3": "2 Cd at 2.24 Å, 1 Na at 2.41 Å and 2 Rb at 3.16 Å"}, "shortest_distances_of_other_pairs_Å": {"Na–Na": 3.16, "Na–Cd": 3.33, "Rb–Cd": 3.84}, "lowest_mixture_of_other_formulas": [{"formula": "RbCdF3", "space_group": "Pm-3m", "share_of_atoms": 0.417, "formation_energy_eV_per_atom": -2.712, "structure_is_from": "the Materials Project"}, {"formula": "NaF", "space_group": "Fm-3m", "share_of_atoms": 0.333, "formation_energy_eV_per_atom": -2.951, "structure_is_from": "the Materials Project"}, {"formula": "CdF2", "space_group": "Fm-3m", "share_of_atoms": 0.25, "formation_energy_eV_per_atom": -2.495, "structure_is_from": "the Materials Project"}], "energy_above_that_mixture_meV_per_atom": 26}, "notes_on_the_results": {"notes": ["Through its 6 F, Na shares edges with 4 Na and 4 Cd, and corners with 4 Na (Na–F–Na 167°). Through its 6 F, Cd shares edges with 4 Na, and corners with 5 Cd (Cd–F–Cd 177 to 180°). That count leaves out Rb.", "No moments survive from a start with parallel spins.", "The band gap is indirect, from the zone-boundary point k = (0.5, 0.5, 0.5) to Γ. The least direct gap lies at Γ. Here k is in the reciprocal axes of the conventional cell."]}, "run_times": {"relaxation_and_ground_state": ["The learned potential PET-MAD, first guess at the structure, which DFT may not use (12 atoms): 10 s on 4 vCPUs (AMD EPYC).", "r²SCAN single point, 2 runs (12 atoms): 9 s (75 k-points, spin-polarised) and 11 s (243 k-points) on 4 vCPUs (Intel Xeon).", "r²SCAN relaxation (12 atoms, 75 k-points, 5 steps): 13 s on 4 vCPUs (Intel Xeon).", "r²SCAN single point with band energies, 2 runs (12 atoms, 75 k-points): 6 s (bands at 7 k-points) and 18 s (bands at 55 k-points) on 4 vCPUs (Intel Xeon).", "Together these used 4.5 vCPU-minutes."]}}